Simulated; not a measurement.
{"formula": "HfRuTe", "space_group": "F-43m", "property": "Bader charges", "method": {"name": "r²SCAN, with Bader's analysis of the density", "program": "our DFT code", "known_error": "In our tests on over 100 crystals, our DFT code's and VASP's mean charges of an element differed by 0.01 e in the median, and by about 0.3 e at most, in perchlorates, where our DFT code's match a calculation with all the electrons."}, "notes": ["A Bader charge is not an oxidation state: in a salt it's usually smaller, and in an alloy it also counts how the atoms share the space.", "Our own script averages the atoms' charges, and gives any maximum of the density on a bond between two like atoms of a non-metal or metalloid to those atoms.", "The values leave out spin–orbit coupling."], "caution": "The crystal's structure or ground state is in some doubt; see the notes after the results.", "values": {"mean_charges_e": {"Hf": 1.6, "Ru": -1.13, "Te": -0.47}, "mean_basin_volumes_Å3": {"Hf": 14.9, "Ru": 20.6, "Te": 25.8}}, "structure": {"cell": {"a": 6.261}, "sites": [["Hf", "4a", 0, 0, 0], ["Ru", "4c", 0.25, 0.25, 0.25], ["Te", "4b", 0.5, 0.5, 0.5]], "relaxed_in": "r²SCAN", "starting_structure": "a calculated one from the Alexandria database"}, "ground_state": {"method": "r²SCAN", "program": "our DFT code", "energy_above_hull_meV_per_atom": 65, "magnetic_order": "none"}, "notes_on_the_results": {"notes": ["The remaining notes are on the crystal's structure and ground state.", "In r²SCAN, a gap as narrow as this crystal's is often half the real one, or less."]}, "run_times": {"this_property": ["Our DFT code, r²SCAN single point with Bader charges (3 atoms, 9×9×9 k-mesh): 6 s on 4 vCPUs (AMD EPYC)."]}}